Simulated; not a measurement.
{"formula": "CuAlIBr3", "space_group": "P1", "property": "effective masses", "method": {"name": "r²SCAN+rVV10 without spin–orbit coupling or phonons, as the bare bands' conductivity masses, averaged over each edge's carriers at 300 K", "program": "The DFT code and BoltzTraP2 26.3.1", "known_error": "We have no test on bands as narrow as its holes', whose masses depend strongly on the functional, and whose real carriers often hop as small polarons, while in our tests the electrons' masses of 12 semiconductors were 8% off HSE06's."}, "notes": ["A carrier's mass is the harmonic mean over directions.", "The distance to the next band is the least at one k-point, among the states within 0.1 eV of the edge.", "Spin–orbit coupling on its heavy atoms can change the masses markedly.", "Coordinates of k are in the reciprocal axes of the conventional cell.", "The remaining notes are on the crystal's structure and ground state.", "r²SCAN binds monovalent Cu in halides too weakly against divalent Cu and the metal, by 0.3 to 0.5 eV for each Cu atom in our tests against measurement. So it makes the real CuCl, CuBr and CuI unstable, and halides with less Cu too stable.", "r²SCAN+rVV10 puts Cu's and Ag's filled d levels too high, so such a compound's gap is typically 1 to 2 eV too narrow, and can close."], "values": {"electron_mass_mₑ": 0.36, "electron_masses_by_direction_mₑ": {"at 18° from [110]": 0.34, "at 21° from the normal to the ab plane": 0.36, "at 13° from [1−10]": 0.38}, "electron_density_of_states_mass_mₑ": 0.35, "effective_density_of_conduction_states_at_300_K_per_cm3": 5.2e+18, "conduction_bottom_at": "Γ", "distance_to_the_next_conduction_band_eV": 0.93, "hole_mass_mₑ": 5.7, "hole_masses_by_direction_mₑ": {"at 3° from [1−10]": 2.7, "normal to the ab plane": 10, "at 4° from [110]": 17}, "hole_density_of_states_mass_mₑ": 10, "effective_density_of_valence_states_at_300_K_per_cm3": 8.4e+20, "valence_top_at": "zone-boundary point k = (0.5, 0.5, 0.5)", "distance_to_the_next_valence_band_eV": 0.0}, "structure": {"cell": {"a": 5.727, "b": 5.812, "c": 6.66, "alpha": 66.14, "beta": 65.25, "gamma": 90.65}, "sites": [["Cu", "1a", 0, 0, 0], ["Al", "1a", 0.7403, 0.237, 0.5049], ["I", "1a", 0.1366, 0.6127, 0.2474], ["Br", "1a", 0.3891, 0.3584, 0.7485], ["Br", "1a", 0.6254, 0.128, 0.2536], ["Br", "1a", 0.8574, 0.8877, 0.7436]], "relaxed_in": "r²SCAN+rVV10", "starting_structure": "a calculated one from the Open Quantum Materials Database"}, "ground_state": {"method": "r²SCAN+rVV10", "program": "dft", "energy_above_hull_meV_per_atom": 35, "magnetic_order": "none"}, "notes_on_the_results": {"notes": ["The valence band comes within 0.02 eV of its top at Γ too."]}, "run_times": {"this_property": ["r²SCAN+rVV10 single point with band energies, 5 runs (6 atoms, 4×4×4 k-mesh): from 13 s (bands at 148 k-points) to 24 s (bands at 267 k-points) on 16 vCPUs (Intel Xeon), summing to 82 s.", "BoltzTraP2, band interpolation and Boltzmann transport (6 atoms, 5 bands, 673 irreducible k-points): 9 s on 4 vCPUs (AMD EPYC).", "Together these used 22 vCPU-minutes."]}}